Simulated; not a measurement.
{"formula": "Cd2SbCl", "space_group": "I-42d", "property": "spin–orbit splittings at the band edges", "method": {"name": "r²SCAN with spin–orbit coupling", "program": "dft", "known_error": "In our tests on 11 semiconductors with no atom heavier than tellurium, r²SCAN's split-off energies were typically 5% under the measured ones (in Carrier and Wei, arXiv:cond-mat/0403409), while its gaps are usually too narrow, and its spin splittings have had only one test against measurement (Sakano et al., arXiv:1205.3005)."}, "notes": ["The bands, and so the gap, were made self-consistent with spin–orbit coupling, with no atom moved.", "Coordinates of k are in the reciprocal axes of the conventional cell.", "The remaining notes are on the crystal's structure and ground state.", "Without spin–orbit coupling, a narrow gap in r²SCAN+rVV10 of a compound of Sb, Te, Hg or Tl can be too wide as well as too narrow."], "structure": {"cell": {"a": 6.125, "c": 13.637}, "sites": [["Cd", "8d", 0.2402, 0.25, 0.125], ["Sb", "4a", 0, 0, 0], ["Cl", "4b", 0, 0, 0.5]], "relaxed_in": "r²SCAN+rVV10", "starting_structure": "a guess, made by putting other elements into a known structure and scaling its cell"}, "values": {"r²SCAN_gap_without_the_coupling_eV": 0.73, "r²SCAN_gap_with_the_coupling_eV": 0.69, "valence_top_at": "near k = (0.24, 0.23, 0.01)", "conduction_bottom_at": "Γ", "valence_spin_splitting_meV": 58, "conduction_spin_splitting_meV": 0, "conduction_spin_splitting_coefficient_α_eV_Å": 0.1}, "ground_state": {"method": "r²SCAN+rVV10", "program": "dft", "energy_above_hull_meV_per_atom": 103, "magnetic_order": "none"}, "notes_on_the_results": {"notes": ["Without the coupling, neither edge is a threefold level that lies clear of the other bands, so no split-off energy is given.", "Spins at the valence edge: the band's two branches lie 58 meV apart. The edge is a valley away from the k-points at which time reversal makes them meet, so it has no linear coefficient. Of such points the band comes nearest to the edge at Γ, 130 meV lower, near which its branches part by 2αk, with α of 0.28 eV Å across [0 0 1] and next to nothing along it.", "Spins at the conduction edge: the band's two branches lie within 1 meV of each other. Near Γ they part by 2αk, with a linear coefficient α of 0.10 eV Å across [0 0 1] and next to nothing along it. The spins turn the opposite way to k as k goes round the point, in Dresselhaus's pattern. Their component along any one axis makes up at most 50% of their squared length, with each direction of k weighted by its splitting squared. Rashba's pattern makes up 0% of the spins' squared length, with the same weights."]}, "run_times": {"this_property": ["r²SCAN single point, 2 runs (8 atoms): 11 s (32 k-points) and 21 s (147 k-points) on 4 vCPUs (Intel Xeon).", "r²SCAN single point with band energies, 2 runs (8 atoms, 5×5×5 k-mesh): 21 s (bands at 12 k-points) and 37 s (bands at 61 k-points) on 4 vCPUs (Intel Xeon).", "r²SCAN+SOC single point with band energies (8 atoms, 75 k-points, with a search for the band edges over many further k-points): 49 s on 16 vCPUs (Intel Xeon).", "Together these used 19 vCPU-minutes."]}}